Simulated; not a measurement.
{"material": "amorphous SiO₂/largely crystalline HfO₂ with an oxide layer of 50% Tm and 50% Y", "family": "dipole layers between amorphous silica and largely crystalline hafnia", "design": {"dopant": "Y", "codopant": "Tm", "share": 50}, "added_cations_1e14_per_cm2": {"Tm": 3.63, "Y": 3.63}, "method": "Learned potentials made this structure. NEP89 quenched the two films, and PET-MAD relaxed them, and then, with every mass set to 25 u, melted the middle of the stack at 5000 K, held it at 3200 K for 4.5 ps, cooled it to 1400 K in 9 ps and then to 100 K, and relaxed it. r²SCAN in our DFT code at 500 eV (PAW, Γ point, dipole correction) then relaxed it for up to 12 steps, towards 0.12 eV/Å. Atoms tagged 0 stayed where the potentials put them, and those tagged 2 moved as one body. The undoped stacks' and crystalline oxides' values were calculated beforehand in our DFT code, with the same PAW files. A threshold shift is the vacuum step of a blank, which is the same stack with a layer of HfO₂, less this stack's. The learned potential is poor for open 4f shells, so it melted Lu in place of Tm, and only the DFT relaxation tells the two apart. There Tm is trivalent, with its 4f electrons held in the core, so their levels are left out of the gap.", "check_against_measurements": {"summary": "This method missed its check against measured shifts twice. At first, against the stack with no layer, only three of La, Al, Y, Mg and Sc had the right sign, where four were asked. The blank was brought in after that, and Ti, Ta, Sr and three lanthanides were tried, the last with Y standing in for them in the melt. Differences between layers were then 0.32 V off (root mean square), where 0.25 was allowed and predicting no change gives 0.44. Against the blank, ten of the 11 shifts were too negative, and two of the three measured as positive weren't reproduced. The most negative shift was about twice the largest reported for it, and for the four new elements with negative measured shifts, differences were no better than predicting none. So the check supports a large change's direction, and not its size. Most measured doses are unknown, and two values are inferred from abstracts. The other elements, and the gap, thickness and energy, are unchecked.", "properties": {"threshold shift": {"bar": "missed, with differences between layers 0.32 V off, where 0.25 was allowed and predicting no change gives 0.44, and two of three measured positive shifts not reproduced", "least_change_taken_as_resolved": "0.75 V"}}}, "limits": "There is no silicon channel, gate metal or fixed charge, and the layer was put at the interface by hand. The potentials have no explicit long-range electrostatics. PET-MAD's energies favour large dipoles more than r²SCAN's do, so it probably exaggerates differences between layers. The slab's free faces can set its gap. The melt's height is fixed by an assumed volume for each oxide, which the added thickness mostly repeats.", "caution": "Some of these results are doubtful; see the notes after them.", "zero_of_the_shifts": "The blank only adds HfO₂ to HfO₂, which should shift nothing, yet its vacuum step lies 0.26 ± 0.05 V from that of the stack with no layer, for an unknown cause. So the zero of these shifts is unsure by about that much, and those from the blank were mostly more negative than the measured ones.", "cells": 127, "threshold_shift_V": {"mean": -0.305, "standard_error": 0.077}, "added_thickness_angstrom": {"mean": 2.562, "standard_error": 0.023}, "slab_gap_r2SCAN_plus_HSE06_opening_eV": {"mean": 4.985, "standard_error": 0.04}, "energy_per_cation_from_crystalline_oxide_eV": {"mean": 0.07, "standard_error": 0.033}, "single_cells_shifts_V": [0.23, -0.21, -0.34, -1.79, -2.02, 0.55, 0.02, -1.47, -0.32, -0.68, -0.78, -0.6, 1.09, -0.85, -0.09, -0.3, -0.95, -0.49, 0.2, 0.67, -2.17, 0.88, -1.07, -1.21, -0.82, 0.68, -0.24, -0.56, 0.03, -0.18, -0.83, -0.84, -0.51, 1.01, 1.49, -1.59, -1.01, 0.37, -0.1, 0.1, -0.16, 0.53, 1.56, -1.48, -1.3, 1.54, 0.48, 1.04, -1.02, -0.27, 0.1, -0.38, 0.22, -0.43, -0.2, -0.18, -0.32, -0.88, -0.84, -1.0, 0.38, -0.48, -0.99, 0.14, 0.6, -0.18, 1.44, -1.07, -1.39, 0.83, -0.17, -0.12, -0.75, -0.97, -0.12, -2.31, -0.13, -0.72, 0.4, 0.16, -2.64, -0.32, 0.95, -1.09, -0.46, -2.45, -0.39, -1.12, -0.74, -0.12, -1.1, 0.24, -0.31, -0.33, -0.05, -2.01, -0.02, -0.44, -0.78, -1.04, -0.53, 0.67, -0.96, 0.97, -0.02, -0.94, 0.02, -0.3, -1.33, -0.26, -0.69, -1.93, -0.37, -0.37, -0.1, 0.26, -0.49, 0.56, -0.5, -0.44, 1.04, 1.29, -0.22, -0.44, 0.48, 1.08, 2.08], "report": "Means over 127 cells, each ± its standard error. Learned potentials melted, quenched and relaxed them, and r²SCAN relaxed their middles further.\nLeft out: 1 because the gap was under 0.2 eV.\nThreshold shift from the blank: −0.31 ± 0.08 V. Single cells scatter by 0.87 V, with quartiles of −0.84, −0.32 and +0.18 V.\nThat is a dipole of −0.11 ± 0.03 D for each added cation, counted positive where the hafnia's side is positive.\nFrom the stack with no layer, the shift would be −0.04 ± 0.07 V. The check against measurements didn't settle which zero is better.\nFormal ionic charges on the same atoms, with no electronic screening, would give +0.04 ± 0.30 V from the blank.\nIn 4 of the cells, HSE06 at fixed atoms moves the shift by −0.02 ± 0.01 V. That isn't included.\nNo measured shift was compared for Tm.\nMeasured with Y alone, in other stacks: −0.14 V for 0.1 nm of its oxide, and −0.22 V for 0.7 nm (Zheng et al., IEEE Transactions on Electron Devices, 2022).\nTm: effective coordination number 5.2, with Tm–O bonds of 2.21 Å. Of its oxygens, 48% also bind Si and 55% Hf. Its depths have a standard deviation of 2.0 Å.\nY: effective coordination number 5.2, with Y–O bonds of 2.26 Å. Of its oxygens, 46% also bind Si and 57% Hf. Its depths have a standard deviation of 2.1 Å.\nAgainst the stack with no layer, Si–O–Si bridges change by −3.2 ± 0.2 a cell, and oxygens on just one Si by +6.4 ± 0.4. Against the blank, whose HfO₂ itself opens about two bridges, they change by −1.1 ± 0.2 and +2.3 ± 0.4.\nThickness added to the stack with no layer: +2.56 ± 0.02 Å. The melt was held 2.66 Å taller, by an assumed 36.7 Å³ for each added cation with its oxygen, so this thickness mostly repeats an input.\nGap of the whole slab: 4.98 ± 0.04 eV, against 5.09 in the blank. It is r²SCAN's mean of 3.93 eV, plus the 1.05 eV that HSE06 adds in 4 of the cells.\nIn r²SCAN the highest filled state lies 95% on O, with 27% in the two unmelted outer layers. In r²SCAN the lowest empty state lies 46% on O, 43% on Hf, 5% on Si, with 61% in the two unmelted outer layers. A state's shares are as our DFT code divides it among the atoms, and another division would give other shares.\nEnergy to take in a cation from Tm₂O₃ (space group 206, relaxed in r²SCAN in VASP) and Y₂O₃ (space group 206, relaxed in r²SCAN in VASP): +0.07 ± 0.03 eV. It includes what the fast quench leaves in the glass.\nThe learned potential is poor for open 4f shells, so it melted Lu in place of Tm, and only the DFT relaxation tells the two apart. There Tm is trivalent, with its 4f electrons held in the core, so their levels are left out of the gap.\nr²SCAN's root mean square force on the melted atoms was 0.19 eV/Å before it relaxed them. The largest force left in a cell has a median of 0.10 eV/Å, and is at most 2.77.", "notes_on_the_results": {"known_limit": "Where our DFT code holds a lanthanide's 4f shell in the core, it uses pslibrary's PAW files with an added f projector. That projector was set by agreement with VASP, so a repeat in VASP isn't wholly independent. "}, "run_times": ["melt and quench of 2 cells with the learned potential PET-MAD, 64 runs (164 atoms): 2,358 to 5,002 s each on 4 vCPUs (AMD EPYC, Intel Xeon).", "r²SCAN relaxation in our DFT code, 128 runs (164 atoms): 153 to 1,364 s each on 16 vCPUs (AMD EPYC, Intel Xeon).", "HSE06 single point in our DFT code, 4 runs (164 atoms): 832 to 1,126 s each on 16 vCPUs (AMD EPYC, Intel Xeon)."]}